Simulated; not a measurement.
{"material": "amorphous SiO₂/largely crystalline HfO₂ with an oxide layer of 75% Sn and 25% Li", "family": "dipole layers between amorphous silica and largely crystalline hafnia", "design": {"dopant": "Sn", "codopant": "Li", "share": 25}, "added_cations_1e14_per_cm2": {"Li": 1.81, "Sn": 5.44}, "method": "Learned potentials made this structure. NEP89 quenched the two films, and PET-MAD relaxed them, and then, with every mass set to 25 u, melted the middle of the stack at 5000 K, held it at 3200 K for 4.5 ps, cooled it to 1400 K in 9 ps and then to 100 K, and relaxed it. r²SCAN at 500 eV (PAW, Γ point, dipole correction) then relaxed it for up to 12 steps, towards 0.12 eV/Å. Atoms tagged 0 stayed where the potentials put them, and those tagged 2 moved as one body. The undoped stacks' and crystalline oxides' values were calculated beforehand in the DFT code, with the same PAW files. A threshold shift is the vacuum step of a blank, which is the same stack with a layer of HfO₂, less this stack's.", "check_against_measurements": "This method missed its check: for six elements, differences between mean shifts were 0.32 V off, where 0.25 was allowed and predicting no change gives 0.44. That supports a large change's direction, and not its size. The other quantities are unchecked. No measured shift was compared for Li. No measured shift was compared for Sn.", "limits": "There is no silicon channel, gate metal or fixed charge, and the layer was put at the interface by hand. The potentials have no explicit long-range electrostatics. PET-MAD's energies favour large dipoles more than r²SCAN's do, so it probably exaggerates differences between layers. The slab's free faces can set its gap. The melt's height is fixed by an assumed volume for each oxide, which the added thickness mostly repeats.", "note": "This is one small glass. Its step scatters from glass to glass by 0.6 to 1.2 V, depending on the layer, so only the mean of many is a prediction. A state's shares are as the DFT code divides it among the atoms, and another division would give other shares.", "zero_of_the_shifts": "The blank only adds HfO₂ to HfO₂, which should shift nothing, yet its vacuum step lies 0.26 ± 0.05 V from that of the stack with no layer, for an unknown cause. So the zero of these shifts is unsure by about that much, and those from the blank were mostly more negative than the measured ones.", "threshold_shift_of_all_cells_V": {"mean": -0.307, "standard_error": 0.076, "cells": 122, "mean_from_the_stack_with_no_layer": -0.059}, "r2SCAN": {"vacuum_step_hafnia_less_silica_eV": -2.277, "slab_gap_eV": 2.048, "highest_filled_state_shares": {"O": 0.95, "Si": 0.05, "Hf": 0.0, "Sn": 0.0, "Li": 0.0}, "lowest_empty_state_shares": {"O": 0.56, "Si": 0.02, "Hf": 0.05, "Sn": 0.36, "Li": 0.01}, "threshold_shift_V": 0.486, "largest_force_left_eV_per_angstrom": 0.643, "dopants": {"Li": {"effective_coordination_number": 3.21, "oxygen_bond_angstrom": 1.97, "share_of_its_oxygens_on_Si": 0.29, "share_of_its_oxygens_on_Hf": 0.57}, "Sn": {"effective_coordination_number": 4.86, "oxygen_bond_angstrom": 2.038, "share_of_its_oxygens_on_Si": 0.32, "share_of_its_oxygens_on_Hf": 0.64}}, "Si_O_Si_bridges": 45, "oxygens_on_one_Si": 8, "O_O_bonds": 0}, "structure_from_the_learned_potentials": {"cell_angstrom": [10.5, 10.5, 29.0], "elements": "O O Si O Si O Si O O O O Si O Si O O Si O O O O O O Si O O O O Si O O O Si Si Si O O Si O O Si O Si O O Si Si O O Si O Si Si O Si Si O O O O O O O O O O O Si O O Si Si Hf O O Hf O Hf Hf O O O O O O Hf O Hf O O O O O Hf Hf O Hf Hf O O Hf Hf O O Hf Hf Hf O O Hf O Hf O O O O O O Hf Hf O O O Hf O Hf O O O O O O O O O O O O Hf O O O Hf Hf Sn O O Li O Sn Li Sn O O O O O Sn O Sn O O O Sn O", "tags": "111000110001001010101111110011110111101001001100010100001011100110110101222222112212222211212222122111211211212111222212121211211121111121121121111111111111111111111", "positions_angstrom": [[5.117, 1.806, 12.48], [2.535, 5.246, 9.849], [1.168, 5.796, 10.626], [10.055, 2.446, 9.058], [4.059, 4.326, 6.108], [10.076, 6.903, 7.9], [2.432, 7.706, 12.607], [3.1, 3.687, 14.17], [9.13, 8.247, 6.021], [6.52, 6.773, 7.863], [8.006, 0.011, 5.953], [4.56, 9.191, 10.944], [5.602, 4.932, 6.042], [1.937, 6.441, 5.8], [1.269, 7.318, 9.828], [5.473, 0.71, 6.691], [6.517, 2.559, 12.111], [7.048, 4.171, 8.095], [5.131, 5.001, 9.671], [9.766, 10.467, 7.806], [8.77, 0.355, 10.196], [5.612, 8.345, 10.028], [3.973, 0.049, 10.197], [3.209, 1.37, 9.582], [3.827, 2.862, 9.803], [3.155, 7.273, 13.993], [3.003, 5.303, 5.262], [2.064, 6.485, 7.426], [8.918, 8.507, 13.183], [6.195, 0.577, 14.492], [1.716, 1.487, 10.193], [7.738, 1.473, 12.41], [3.913, 1.186, 6.535], [8.588, 6.578, 10.769], [6.62, 4.368, 9.692], [5.19, 9.723, 12.375], [9.651, 1.047, 17.969], [9.46, 9.825, 6.316], [6.672, 2.976, 10.553], [7.665, 1.368, 8.148], [1.809, 9.397, 6.058], [8.18, 7.728, 9.694], [6.841, 5.403, 7.04], [6.835, 9.361, 8.067], [8.431, 7.317, 12.221], [0.504, 2.542, 10.479], [6.793, 7.977, 8.922], [0.389, 10.054, 5.532], [3.007, 0.001, 5.825], [4.934, 0.454, 13.399], [3.948, 2.685, 5.816], [3.703, 4.392, 9.206], [1.074, 7.456, 8.261], [0.328, 6.162, 5.495], [9.141, 1.09, 8.822], [9.542, 6.713, 6.373], [1.552, 9.075, 12.849], [3.537, 4.511, 7.589], [1.33, 1.542, 15.385], [8.159, 8.784, 19.994], [10.005, 5.878, 10.634], [3.166, 1.264, 7.98], [1.465, 8.93, 7.62], [0.931, 3.983, 11.064], [3.456, 8.106, 11.41], [2.218, 7.992, 5.296], [9.452, 9.832, 12.382], [7.96, 0.156, 14.812], [8.254, 5.712, 6.26], [10.227, 1.834, 11.754], [6.946, 0.243, 7.197], [9.038, 0.74, 11.717], [9.882, 8.763, 23.3], [2.878, 2.266, 21.732], [8.127, 4.67, 23.727], [8.13, 0.855, 22.212], [9.876, 2.268, 21.729], [4.629, 0.855, 22.215], [2.844, 2.501, 19.61], [1.498, 8.83, 15.927], [2.878, 7.513, 21.715], [1.13, 9.907, 23.732], [4.556, 8.295, 16.58], [8.133, 9.912, 23.733], [9.88, 4.986, 21.912], [6.38, 8.764, 23.304], [6.378, 10.24, 21.923], [1.131, 6.101, 22.195], [8.214, 1.045, 20.06], [6.364, 5.933, 18.066], [4.626, 9.911, 23.738], [1.138, 6.649, 19.942], [9.885, 7.514, 21.712], [2.88, 3.519, 23.313], [6.379, 3.522, 23.308], [8.127, 2.226, 23.684], [4.097, 10.326, 18.365], [9.878, 3.52, 23.311], [9.881, 10.24, 21.917], [6.311, 0.732, 18.363], [1.246, 5.028, 17.86], [6.34, 1.592, 16.453], [4.631, 2.224, 23.688], [4.814, 8.789, 19.594], [6.375, 7.508, 19.614], [1.13, 0.854, 22.211], [8.134, 4.829, 18.15], [2.73, 1.392, 18.016], [1.13, 7.465, 23.671], [8.162, 10.08, 18.442], [1.13, 4.664, 23.729], [9.733, 7.478, 19.578], [2.931, 6.35, 17.901], [6.889, 8.476, 17.889], [6.38, 4.987, 21.907], [8.132, 7.471, 23.666], [6.375, 2.266, 21.728], [2.882, 4.984, 21.915], [3.048, 7.566, 19.592], [8.13, 6.104, 22.193], [7.724, 9.202, 14.061], [4.631, 4.668, 23.729], [6.989, 3.15, 17.64], [2.879, 8.762, 23.303], [2.504, 9.164, 18.633], [9.991, 2.3, 19.606], [1.125, 2.221, 23.685], [4.666, 6.312, 20.101], [4.494, 0.734, 16.543], [5.094, 3.03, 15.724], [6.382, 7.517, 21.714], [1.106, 3.731, 19.468], [9.86, 6.046, 18.043], [1.1, 6.231, 16.092], [8.155, 6.218, 19.953], [8.264, 3.605, 19.709], [4.633, 7.47, 23.666], [8.115, 1.922, 15.193], [6.387, 2.396, 19.582], [2.88, 10.238, 21.919], [1.103, 1.229, 20.161], [7.669, 10.369, 16.404], [4.63, 6.103, 22.194], [10.014, 7.486, 16.199], [2.91, 7.325, 15.964], [9.726, 8.666, 17.883], [9.954, 7.944, 14.278], [1.846, 4.36, 12.858], [1.668, 6.301, 12.15], [1.424, 10.168, 14.465], [4.637, 5.129, 18.528], [6.282, 7.224, 16.417], [2.497, 3.782, 17.052], [7.5, 5.402, 10.558], [6.453, 3.906, 13.059], [5.102, 5.982, 15.331], [8.158, 6.605, 16.09], [9.929, 1.872, 16.172], [9.937, 3.625, 17.25], [3.174, 2.264, 15.931], [4.672, 3.451, 19.359], [3.441, 0.513, 14.118], [4.441, 1.027, 20.066], [4.951, 4.35, 14.259], [9.782, 0.184, 14.898]]}, "structure_after_r2SCAN": {"cell_angstrom": [10.5, 10.5, 29.0], "elements": "O O Si O Si O Si O O O O Si O Si O O Si O O O O O O Si O O O O Si O O O Si Si Si O O Si O O Si O Si O O Si Si O O Si O Si Si O Si Si O O O O O O O O O O O Si O O Si Si Hf O O Hf O Hf Hf O O O O O O Hf O Hf O O O O O Hf Hf O Hf Hf O O Hf Hf O O Hf Hf Hf O O Hf O Hf O O O O O O Hf Hf O O O Hf O Hf O O O O O O O O O O O O Hf O O O Hf Hf Sn O O Li O Sn Li Sn O O O O O Sn O Sn O O O Sn O", "tags": "111000110001001010101111110011110111101001001100010100001011100110110101222222112212222211212222122111211211212111222212121211211121111121121121111111111111111111111", "positions_angstrom": [[5.218, 1.752, 12.377], [2.537, 5.192, 9.83], [1.167, 5.74, 10.572], [10.055, 2.446, 9.058], [4.059, 4.326, 6.108], [10.076, 6.903, 7.9], [2.464, 7.564, 12.579], [3.066, 3.498, 13.973], [9.13, 8.247, 6.021], [6.52, 6.773, 7.863], [8.006, 0.011, 5.953], [4.531, 9.115, 10.896], [5.602, 4.932, 6.042], [1.937, 6.441, 5.8], [1.282, 7.293, 9.826], [5.473, 0.71, 6.691], [6.624, 2.509, 12.089], [7.048, 4.171, 8.095], [5.133, 4.931, 9.704], [9.766, 10.467, 7.806], [8.789, 0.328, 10.19], [5.59, 8.288, 9.991], [3.931, -0.027, 10.168], [3.206, 1.325, 9.577], [3.838, 2.811, 9.812], [3.147, 7.092, 13.974], [3.003, 5.303, 5.262], [2.064, 6.485, 7.426], [8.889, 8.402, 13.103], [6.176, 0.408, 14.414], [1.712, 1.437, 10.173], [7.808, 1.399, 12.427], [3.913, 1.186, 6.535], [8.622, 6.52, 10.682], [6.632, 4.332, 9.68], [5.205, 9.651, 12.288], [9.564, 0.676, 17.882], [9.46, 9.825, 6.316], [6.789, 2.947, 10.542], [7.665, 1.368, 8.148], [1.809, 9.397, 6.058], [8.183, 7.736, 9.7], [6.841, 5.403, 7.04], [6.835, 9.361, 8.067], [8.53, 7.168, 12.18], [0.514, 2.498, 10.464], [6.793, 7.977, 8.922], [0.389, 10.054, 5.532], [3.007, 0.001, 5.825], [4.973, 0.402, 13.27], [3.948, 2.685, 5.816], [3.712, 4.338, 9.2], [1.074, 7.456, 8.261], [0.328, 6.162, 5.495], [9.141, 1.09, 8.822], [9.542, 6.713, 6.373], [1.615, 8.946, 12.822], [3.537, 4.511, 7.589], [1.217, 1.013, 15.313], [8.109, 8.302, 19.931], [10.011, 5.786, 10.491], [3.166, 1.264, 7.98], [1.465, 8.93, 7.62], [0.93, 3.935, 11.039], [3.484, 7.987, 11.398], [2.218, 7.992, 5.296], [9.507, 9.743, 12.368], [7.812, -0.085, 14.774], [8.254, 5.712, 6.26], [10.265, 1.774, 11.752], [6.946, 0.243, 7.197], [9.091, 0.675, 11.711], [9.836, 8.226, 23.262], [2.832, 1.729, 21.693], [8.081, 4.133, 23.688], [8.085, 0.319, 22.173], [9.83, 1.731, 21.69], [4.583, 0.319, 22.176], [2.778, 1.934, 19.581], [1.367, 8.401, 15.95], [2.833, 6.977, 21.676], [1.084, 9.371, 23.694], [4.433, 7.96, 16.635], [8.087, 9.375, 23.694], [9.834, 4.45, 21.874], [6.335, 8.228, 23.266], [6.333, 9.704, 21.884], [1.086, 5.565, 22.156], [8.169, 0.523, 20.018], [6.399, 5.558, 17.953], [4.581, 9.375, 23.699], [1.068, 6.162, 19.918], [9.839, 6.977, 21.674], [2.835, 2.982, 23.274], [6.334, 2.986, 23.269], [8.082, 1.689, 23.645], [4.013, 9.796, 18.239], [9.832, 2.984, 23.272], [9.836, 9.704, 21.878], [6.23, 0.309, 18.308], [1.16, 4.487, 17.627], [6.215, 1.281, 16.446], [4.586, 1.687, 23.65], [4.732, 8.286, 19.568], [6.314, 7.062, 19.576], [1.084, 0.318, 22.172], [8.094, 4.345, 18.196], [2.664, 0.817, 18.049], [1.084, 6.929, 23.632], [8.081, 9.655, 18.37], [1.084, 4.127, 23.69], [9.687, 7.014, 19.527], [2.865, 5.804, 17.796], [6.774, 8.112, 17.868], [6.334, 4.451, 21.868], [8.087, 6.935, 23.627], [6.329, 1.73, 21.689], [2.836, 4.448, 21.876], [2.988, 7.014, 19.531], [8.085, 5.568, 22.154], [7.636, 9.028, 13.898], [4.586, 4.132, 23.69], [6.832, 2.781, 17.695], [2.834, 8.226, 23.264], [2.441, 8.601, 18.566], [9.943, 1.778, 19.605], [1.08, 1.684, 23.646], [4.645, 5.791, 20.035], [4.403, 0.396, 16.474], [5.009, 2.73, 15.622], [6.336, 6.98, 21.675], [1.043, 3.178, 19.264], [9.766, 5.67, 17.911], [1.022, 5.822, 15.962], [8.128, 5.721, 19.921], [8.256, 3.096, 19.7], [4.588, 6.934, 23.627], [8.015, 1.666, 15.269], [6.251, 1.894, 19.575], [2.834, 9.702, 21.88], [1.031, 0.689, 20.14], [7.495, 10.003, 16.333], [4.585, 5.566, 22.155], [9.944, 7.115, 16.17], [2.848, 6.935, 15.92], [9.655, 8.262, 17.831], [9.982, 7.927, 14.235], [1.856, 4.264, 12.744], [1.638, 6.209, 12.114], [0.919, 9.625, 14.461], [4.647, 4.637, 18.434], [6.196, 6.913, 16.365], [2.236, 3.198, 16.716], [7.494, 5.393, 10.517], [6.522, 3.812, 13.094], [4.942, 5.687, 15.362], [8.062, 6.559, 15.79], [9.873, 1.56, 16.121], [9.792, 3.334, 17.065], [3.119, 1.807, 15.572], [4.559, 2.966, 19.311], [3.527, 0.531, 13.965], [4.43, 0.519, 20.034], [4.898, 4.094, 14.185], [9.566, -0.07, 14.882]]}, "run_times": ["melt and quench of 2 cells with the learned potential PET-MAD, 64 runs (165 atoms): 2,043 to 7,352 s each on 4 vCPUs (AMD EPYC, Intel Xeon).", "r²SCAN relaxation, 126 runs (165 atoms): 115 to 735 s each on 16 vCPUs (AMD EPYC, Intel Xeon).", "HSE06 single point, 3 runs (165 atoms): 440 to 572 s each on 16 vCPUs (AMD EPYC)."]}